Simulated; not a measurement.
{"formula": "K2MgZrMo4O16", "space_group": "C2/m", "property": "orbital make-up of the electronic states", "method": {"name": "r²SCAN, with Löwdin's projections of the states", "program": "our DFT code", "known_error": "In our tests on 61 crystals, our DFT code and VASP agreed within 0.05 eV on a centre and 1 point on a share nine times in ten, but another choice of orbitals often changes a share by 10 to 60% of itself, and typically moves a centre by 0.1 eV, or by 0.3 for an early metal's d and 0.7 for a metal's p."}, "notes": ["Our DFT code projects the states on free atoms' orbitals, made orthogonal by Löwdin's method, and our own script averages over energy, so counts and shares are approximate.", "A shell's centre is the mean energy of the middle 80% of its filled states, over all its element's atoms, and its marks are the means around their 10% and 90% points. Its count includes its share of the bonds, so a formally empty shell has one too.", "What a shell has below the lowest energy that is counted, as in the 2s bands of N, O and F, is left out, so its count can be short.", "Energies are from the valence-band top, and states are counted down to −12 eV, or −17 for K 3p. A shell may have gaps between its marks, so its centre is a mean and needn't be a level. Weight in a distant band can pull a mark far out, and the centre too.", "The shares of the highest filled and the lowest empty state are means over any states that are degenerate with them. Those within 0.3 eV can differ, since a flatter band nearby can outweigh that state.", "The rest of the states lies in shells that aren't named, such as most elements' outer s, or in no orbital, as between the atoms. Most metals' empty p shells aren't projected on, so their neighbours' counts and shares take in part of that weight.", "The remaining notes are on the crystal's structure and ground state.", "In a wide-gap oxide of Ti, V, Nb, Ta, Mo or W, the gap in r²SCAN is typically 0 to 15% below the measured edge of absorption, by our tests."], "structure": {"cell": {"a": 17.466, "b": 5.783, "c": 10.024, "beta": 125.11}, "sites": [["K", "4i", 0.2438, 0, 0.2563], ["Mg", "2a", 0, 0, 0], ["Zr", "2d", 0, 0.5, 0.5], ["Mo", "4i", 0.1299, 0, 0.8015], ["Mo", "4i", 0.3748, 0, 0.7129], ["O", "4i", 0.0891, 0, 0.9241], ["O", "4i", 0.2499, 0, 0.9254], ["O", "4i", 0.2538, 0, 0.5954], ["O", "4i", 0.4133, 0, 0.5774], ["O", "8j", 0.0857, 0.2489, 0.1669], ["O", "8j", 0.0893, 0.2538, 0.6732]], "relaxed_in": "r²SCAN", "starting_structure": "a calculated one from the Materials Project"}, "values": {"filled_shells": {"K 3p": {"electrons_per_atom": 6.0, "centre_eV": -10.94, "lower_mark_eV": -11.0, "upper_mark_eV": -10.9}, "Zr 4d": {"electrons_per_atom": 1.7, "centre_eV": -3.37, "lower_mark_eV": -4.9, "upper_mark_eV": -1.6}, "Mo 4d": {"electrons_per_atom": 3.4, "centre_eV": -3.58, "lower_mark_eV": -4.5, "upper_mark_eV": -2.7}, "O 2p": {"electrons_per_atom": 4.8, "centre_eV": -1.94, "lower_mark_eV": -4.1, "upper_mark_eV": -0.4}}, "shares_within_0.3_eV_of_the_valence_band_top_percent": {"O 2p": 98, "the rest": 1}, "shares_within_0.3_eV_of_the_conduction_band_bottom_percent": {"Mo 4d": 46, "Zr 4d": 28, "O 2p": 22, "the rest": 4}, "shares_of_the_highest_filled_state_percent": {"O 2p": 99, "the rest": 1}, "shares_of_the_lowest_empty_state_percent": {"Mo 4d": 47, "Zr 4d": 29, "O 2p": 20, "the rest": 4}}, "ground_state": {"method": "r²SCAN", "program": "our DFT code", "energy_above_hull_meV_per_atom": 1, "magnetic_order": "none"}, "notes_on_the_results": {"notes": ["The highest energy at which K 3p holds most of the states is −10.88 eV, and the next band begins 5.90 eV above that."]}, "run_times": {"this_property": ["Our DFT code, r²SCAN single point with density of states (24 atoms, 5×5×5 k-mesh, 11×11×11 k-mesh for the density of states): 3.0 min on 16 vCPUs (Intel Xeon)."]}}